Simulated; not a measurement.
{"formula": "Rh5AuGa4", "space_group": "P4/mmm", "property": "electric field gradients and quadrupole couplings", "method": {"name": "r²SCAN", "program": "our DFT code", "known_error": "These runs use's own PAW data, which differ from the ground state's."}, "notes": ["The gradients are for atoms at rest. Vzz is the tensor's principal value of largest size. A coupling is the size of eQVzz/h, for the isotope's tabulated quadrupole moment Q (Stone, IAEA, INDC(NDS)-0833, 2021). A site's number counts its element's sites in the structure's order.", "Spin–orbit coupling is left out, which can move the gradients at and beside Au. In our tests it moved some heavy elements' by next to nothing, and Bi's in Bi₂Se₃ by over half."], "structure": {"cell": {"a": 2.993, "c": 15.613}, "sites": [["Rh", "1a", 0, 0, 0], ["Rh", "2g", 0, 0, 0.1901], ["Rh", "2g", 0, 0, 0.3784], ["Au", "1d", 0.5, 0.5, 0.5], ["Ga", "2h", 0.5, 0.5, 0.0974], ["Ga", "2h", 0.5, 0.5, 0.293]], "relaxed_in": "r²SCAN", "starting_structure": "a calculated one from the Open Quantum Materials Database"}, "values": {"sites": {"Rh1": {"Vzz_1e21_V_per_m2": -1.3, "asymmetry": 0.0}, "Rh2": {"Vzz_1e21_V_per_m2": -0.72, "asymmetry": 0.0}, "Rh3": {"Vzz_1e21_V_per_m2": 1.2, "asymmetry": 0.0}, "Au": {"Vzz_1e21_V_per_m2": 5.16, "asymmetry": 0.0, "Vzz_axis": "along c", "isotope": "197Au", "quadrupole_coupling_size_MHz": 68.3, "highest_NQR_line_MHz": 34.1}, "Ga1": {"Vzz_1e21_V_per_m2": 0.05, "asymmetry": 0.0, "isotope": "69Ga", "quadrupole_coupling_size_MHz": 0.222, "highest_NQR_line_MHz": 0.111}, "Ga2": {"Vzz_1e21_V_per_m2": 1.02, "asymmetry": 0.0, "isotope": "69Ga", "quadrupole_coupling_size_MHz": 4.23, "highest_NQR_line_MHz": 2.12}}}, "ground_state": {"method": "r²SCAN", "program": "our DFT code", "energy_above_hull_meV_per_atom": 0, "magnetic_order": "none"}, "repeats": [{"of": "a calculation of field gradients", "report": ["Electric field gradients at Au, by VASP in r²SCAN, for the crystal at rest. Vzz is the tensor's principal value of largest size, in 10²¹ V/m², and η its asymmetry. C_Q is the size of eQVzz/h, for ¹⁹⁷Au, which has spin 3/2 and Q = +547 mb. Every atom is held where it was in our DFT code's calculation of the field gradients.", "Au: Vzz = +4.09 along c and η = 0, so ¹⁹⁷Au has C_Q = 54.0 MHz and its NQR line at 27.0 MHz.", "Vzz at other sites: Rh1 −1.35, Rh2 −0.79, Rh3 +1.46, Ga1 +0.08, Ga2 +0.99.", "Spin–orbit coupling is left out, which can move the gradients at and beside Au.", "The number of sites follows from the structure, which the repeat holds, so it isn't checked.", "In our repeats of about 150 crystals, VASP's gradients of over 10²¹ V/m² at Os to Hg differed in size from those of our DFT code by a median 19%, and were the larger four times in five."]}], "notes_on_the_results": {"notes": ["By Löwdin's projections in our DFT code, Au's d orbitals hold 9.70 electrons, and dxy + dx²−y² − (dxz + dyz)/2 − dz² is +0.04, with z along the axis of Vzz. These counts move charge from anions to cations, so they compare only between sites with like neighbours, and to about 0.03 electron. A positive imbalance makes Vzz more positive, but uneven p orbitals, which aren't counted, often outweigh it.", "The gradient at Au is less sure than the known error says. Those of linear gold(I) were 11 to 38% too small, and those of square-planar gold(III) up to 1.9 mm/s off, most of all where the measured one is near zero.", "At Rh1, Rh2, Rh3, Ga1 and Ga2, a coarser mesh of k-points may change the gradient by up to a quarter, or by 0.04 × 10²¹ V/m² where it is small."]}, "run_times": {"this_property": ["Our DFT code, r²SCAN single point with electric field gradients (10 atoms, 2,888 k-points): 67 s on 4 vCPUs (Intel Xeon).", "Our DFT code, r²SCAN single point with electric field gradients on a coarser k-mesh as a check (10 atoms, 1,350 k-points): 25 s on 4 vCPUs (Intel Xeon).", "Our DFT code, r²SCAN single point (10 atoms, 676 k-points): 25 s on 4 vCPUs (AMD EPYC).", "Together these used 7.8 vCPU-minutes."]}}